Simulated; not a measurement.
{"formula": "Ca3Ge0.381Sn0.619O", "space_group": "Pm-3m", "property": "random alloy", "of": {"alloy": "Ca3Ge1-xSnxO", "x": 0.619}, "method": {"name": "r²SCAN on a special quasirandom cell of 105 atoms, at 0 K and without the entropy of mixing; the gap is HSE06's without spin–orbit coupling, self-consistent on one k-point, plus what a dense mesh adds in the end members, and with degenerate band edges averaged", "program": "The DFT code, and icet 4.0 for the arrangement", "known_error": "In our tests on 27 semiconductors to which it gave under 1 eV, HSE06 missed the measured gap by 0.2 eV on average; in 15 alloys, mostly of tetrahedral semiconductors, its bowing was 0.2 eV off on average."}, "notes": ["The distances are means over each shared site's 12 nearest atoms."], "caution": "Some of these results are doubtful; see the notes after them.", "values": {"band_gap_eV": 0.41, "band_gap_with_spin_orbit_eV": null, "gap_type": "direct", "valence_top_at": "Γ", "conduction_bottom_at": "Γ", "bowing_at_this_x_eV": 0.01, "end_members_gaps_in_this_structure_eV": {"Ca3GeO": 0.48, "Ca3SnO": 0.37}, "mixing_energy_meV_per_atom": 2.7, "interaction_parameter_eV_per_shared_site": 0.058, "formation_energy_eV_per_atom": -1.779, "density_g_per_cm3": 3.62, "volume_Å3_per_atom": 21.77, "volume_above_vegards_law_percent": 0.0, "mean_nearest_neighbour_distances_Å": {"Ca–Ge": 3.35, "Ca–Sn": 3.39}}, "structure": {"cell": {"a": 4.774}, "sites": [["Ca", "3c", 0, 0.5, 0.5], [{"Ge": 0.381, "Sn": 0.619}, "1a", 0, 0, 0], ["O", "1b", 0.5, 0.5, 0.5]], "relaxed_in": "r²SCAN", "starting_structure": "one between the relaxed Ca3GeO and Ca3SnO, both begun in the structure of Ca3GeO, which is a calculated one from the Materials Project"}, "ground_state": {"method": "r²SCAN", "program": "dft", "energy_above_hull_meV_per_atom": 3}, "notes_on_the_results": {"notes": ["The gap with spin–orbit coupling has no value, since the coupling may have inverted r²SCAN's bands, whose gap is 0.18 eV without it. Taken as it stands, the coupling's change of −0.10 eV would give 0.31 eV.", "By a learned potential, Ca3GeO would distort in this structure and gain 2 meV per atom. Its energy and volume leave that out, while the alloy's cell was free to distort, so the mixing energy may be too low, and the departure from Vegard's law may be the distortion's.", "The structure is the supercell's average, in Ca3GeO's symmetry, and the atoms lie up to 0.07 Å from its sites. A learned potential took the relaxation's first steps, and DFT finished it.", "The formation energy is relative to fcc Ca, diamond Ge, grey Sn and O₂ molecules."]}, "run_times": {"this_property": ["r²SCAN single point, 4 runs (5 atoms): from 4 s (108 k-points, light settings) to 6 s (500 k-points) on 4 vCPUs (AMD EPYC), summing to 21 s.", "r²SCAN relaxation (5 atoms, 256 k-points, 3 steps): 6 s on 4 vCPUs (AMD EPYC).", "r²SCAN single point with band energies, 4 runs (5 atoms, 256 k-points): from 5 s (bands at 2 k-points) to 8 s (bands at 55 k-points) on 4 vCPUs (AMD EPYC), summing to 23 s.", "The learned potential PET-MAD, first guess at the structure, which DFT may not use (5 atoms): 12 s on 4 vCPUs (AMD EPYC).", "r²SCAN single point, 6 runs (5 atoms): from 5 s (5×5×5 k-mesh, light settings) to 11 s (168 k-points) on 4 vCPUs (Intel Xeon), summing to 45 s.", "r²SCAN relaxation (5 atoms, 256 k-points, 4 steps): 8 s on 4 vCPUs (Intel Xeon).", "r²SCAN relaxation (105 atoms, 2×2×2 k-mesh, 4 steps): 3.7 min on 16 vCPUs (Intel Xeon).", "r²SCAN single point with band energies, 6 runs (5 atoms): from 4 s (256 k-points, bands at 3 k-points) to 11 s (256 k-points, bands at 72 k-points) on 4 vCPUs (Intel Xeon), summing to 39 s.", "r²SCAN single point with band energies (105 atoms, 1 k-point, bands at 1 k-point): 36 s on 16 vCPUs (Intel Xeon).", "The learned potential PET-MAD, relaxations of the shaken end members, with the choice of their supercell (105 atoms): 1.9 min on 4 vCPUs (Intel Xeon).", "HSE06 single point with band energies, 4 runs (5 atoms, bands at 1 k-point): from 5 s to 16 s (both of those: 128 k-points) on 16 vCPUs (AMD EPYC), summing to 35 s.", "icet and the learned potential PET-MAD, search for a special quasirandom structure, and its relaxation to start DFT from (105 atoms): 36 s on 4 vCPUs (Intel Xeon).", "r²SCAN+SOC single point with band energies, 2 runs (5 atoms, 21 k-points, bands at 1 k-point): 7 to 11 s each on 4 vCPUs (Intel Xeon).", "r²SCAN+SOC single point with band energies (105 atoms, 1 k-point, bands at 1 k-point): 68 s on 16 vCPUs (AMD EPYC).", "HSE06 single point with unfolded bands (105 atoms, 1 k-point, bands at 1 k-point): 25 min on 32 vCPUs (Intel Xeon).", "Together these used 15 vCPU-hours.", "Its runs, timed or not, include those on its pure end members."]}}